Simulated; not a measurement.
{"formula": "K4Ac3PaSe8", "space_group": "R-3m", "property": "orbital make-up of the electronic states", "method": {"name": "r²SCAN+rVV10, with Löwdin's projections of the states", "program": "our DFT code", "known_error": "In our tests on 61 crystals, our DFT code and VASP agreed within 0.05 eV on a centre and 1 point on a share nine times in ten, but another choice of orbitals often changes a share by 10 to 60% of itself, and typically moves a centre by 0.1 eV, or by 0.3 for an early metal's d and 0.7 for a metal's p."}, "notes": ["Our DFT code projects the states on free atoms' orbitals, made orthogonal by Löwdin's method, and our own script averages over energy, so counts and shares are approximate.", "A shell's centre is the mean energy of the middle 80% of its filled states, over all its element's atoms, and its marks are the means around their 10% and 90% points. Its count includes its share of the bonds, so a formally empty shell has one too.", "Energies are from the Fermi level, and states are counted down to −12 eV, or −17 for K 3p, Ac 6d, Pa 6d and Se 4p. A shell may have gaps between its marks, so its centre is a mean and needn't be a level. Weight in a distant band can pull a mark far out, and the centre too.", "In reality the 5f states of Pa are much changed by spin–orbit coupling and by correlation, which are left out, so their figures are only a rough guide.", "Densities of states are of both spins, and are converged to about 5%, except beside narrow peaks and in dips. Those at the Fermi level are averaged over about 0.1 eV, so beside a steep edge they take in its tail.", "The empty d shell of K isn't projected on, though those of Ca, Sr and Ba are. So the other atoms' figures take in part of that weight, and can read up to about a fifth higher than they would beside one of those three.", "The rest of the states lies in shells that aren't named, such as most elements' outer s, or in no orbital, as between the atoms. Most metals' empty p shells aren't projected on, so their neighbours' counts and shares take in part of that weight.", "The d shells of Ac and Pa are wide enough to take in part of the neighbours' states, so their weight in the filled states and at the Fermi level can be too high.", "The f shell of Ac is empty in the free atom, so its count is mixed in from other states, and its weight in the filled states and at the Fermi level depends much on the projection.", "These states are calculated without spin–orbit coupling, which would split Se 4p.", "The remaining notes are on the crystal's structure and ground state.", "Few compounds of Pa have been made, so a missing competing phase is likelier than usual.", "A partly filled 5f shell has several states in r²SCAN, and a calculation can end in one that is up to 0.1 eV per atom above the lowest, with another gap and another ranking of the magnetic orders.", "r²SCAN+rVV10 can give a metal moments that are too large, or that the real one lacks, and can choose the wrong order."], "caution": "The crystal's structure or ground state is in some doubt; see the notes after the results.", "structure": {"cell": {"a": 8.96, "c": 22.72}, "sites": [["K", "3a", 0, 0, 0], ["K", "9e", 0.5, 0, 0], ["Ac", "9d", 0.5, 0, 0.5], ["Pa", "3b", 0, 0, 0.5], ["Se", "6c", 0, 0, 0.2423], ["Se", "18h", 0.1594, 0.8406, 0.5729]], "relaxed_in": "r²SCAN+rVV10", "starting_structure": "a calculated one from the Alexandria database"}, "values": {"filled_shells": {"K 3p": {"electrons_per_atom": 6.0, "centre_eV": -15.45, "lower_mark_eV": -15.8, "upper_mark_eV": -15.3}, "Ac 6d": {"electrons_per_atom": 1.8, "centre_eV": null, "lower_mark_eV": null, "upper_mark_eV": -2.9}, "Ac 5f": {"electrons_per_atom": 0.4, "centre_eV": -3.53, "lower_mark_eV": -4.6, "upper_mark_eV": -3.0}, "Pa 6d": {"electrons_per_atom": 2.1, "centre_eV": null, "lower_mark_eV": null, "upper_mark_eV": -3.4}, "Pa 5f": {"electrons_per_atom": 2.0, "centre_eV": -0.87, "lower_mark_eV": -3.5, "upper_mark_eV": -0.1}, "Se 4p": {"electrons_per_atom": 4.7, "centre_eV": -3.79, "lower_mark_eV": -4.8, "upper_mark_eV": -3.1}}, "states_at_the_fermi_level_per_eV_per_atom": 0.26, "mean_states_per_eV_per_atom_in_ranges_from_the_fermi_level": {"−1.5 to 0 eV": 0.082, "−0.3 to 0 eV": 0.2, "0 to 0.3 eV": 0.3, "0 to 1.5 eV": 0.73}, "shares_at_the_fermi_level_percent": {"Pa 5f": 45, "Ac 6d": 30, "Pa 6d": 10, "Se 4p": 6, "Ac 5f": 1, "the rest": 8}, "states_at_the_fermi_level_per_eV_per_atom_of_its_element": {"Ac 6d": 0.42, "Ac 5f": 0.019, "Pa 6d": 0.43, "Pa 5f": 1.88, "Se 4p": 0.029}}, "ground_state": {"method": "r²SCAN+rVV10", "program": "our DFT code", "energy_above_hull_meV_per_atom": 30, "magnetic_order": "antiferromagnetic", "kind_of_order_is_decided_in_this_method": false}, "notes_on_the_results": {"notes": ["Part of Ac 6d lies far down, among the s bands, which pull its lower mark down to −13.8 eV, and can pull its centre too, which comes out at −5.14 eV, so neither is given as a value.", "Part of Pa 6d lies far down, among the s bands, which pull its lower mark down to −13.8 eV, and can pull its centre too, which comes out at −5.22 eV, so neither is given as a value.", "Within 1.5 eV of the Fermi level the density of states, per eV and atom and averaged over about 0.1 eV, is highest (1.60) at +1.45 eV. Unaveraged, it is under 0.002, as in a gap or a very light band, from about −2.81 to −0.46 eV.", "The remaining notes are on the crystal's structure and ground state.", "The ground state's moments on protactinium are the spins alone, without the orbital moments that spin–orbit coupling brings. The real moments on protactinium, and their order, may be quite different, or they may vanish.", "The magnetic order is undecided, since the lowest states are too close to rank with confidence.", "The ground state's Fermi level lies about 0.5 eV above a gap of about 2.4 eV, with 4 electrons between them for every 32 atoms. r²SCAN puts the filled 5f levels of protactinium too high and the empty ones too low, which can close a gap.", "Spin–orbit coupling takes the ground state's density of states at the Fermi level from 0.26 to 0.32 per eV per atom."]}, "run_times": {"this_property": ["Our DFT code, r²SCAN+rVV10 single point with density of states (32 atoms, 75 k-points, 405-point k-mesh for the density of states, spin-polarised): 20 min on 16 vCPUs (AMD EPYC)."]}}